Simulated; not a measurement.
{"series": "HCOOH* + Cl* → HCOO* + HCl* on Mo(110)", "what_changes": "the layer that covers the face", "about": "These values are gathered from the members' own records, and the series may have further members that aren't given here. A pair of members is compared in the methods that have both. The methods disagree on it if two put it in opposite orders, each by more than any stated margin, and it's otherwise too close to tell if one is within that margin. Signs are counted likewise. A percentage is null where the mean size is within the margin. Agreement between methods doesn't show that they're right.", "quantities": [{"quantity": "the top above the reactants, in eV", "methods_and_checks": ["Plane-wave PAW DFT. rev-vdW-DF2 made the structures and vibrations, from starts that learned potentials proposed, and r²SCAN+rVV10, optB88-vdW and RPBE are single points on those structures. optB88-vdW is close kin to rev-vdW-DF2, so their agreement shows little. RPBE has no dispersion, so it binds large fragments too weakly, to the slab and to each other. A star marks what is adsorbed. Energies are electronic, with no zero-point energy unless they say so. PET-MAD ran with D3 dispersion. A covered cell keeps its whole layer, and no barrier to getting through that is counted. Against 15 barriers of small molecules on Ru, Rh, Ir and NiAl, derived from measurements (three are those of functionals that match molecular beams, one of them RPBE), the mean absolute error was 0.41 eV (46% of the mean size) in rev-vdW-DF2, 0.50 (55%) in r²SCAN+rVV10, 0.35 (39%) in optB88-vdW and 0.16 (18%) in RPBE. On average rev-vdW-DF2 put the 7 from the gas 0.56 eV (77%) too low, the 5 splittings on the surface 0.29 eV (31%) too low and the 3 recombinations 0.28 eV (22%) too high. In rev-vdW-DF2, 29 differences between them of over 0.2 eV (0.87 on average) were 58% off, and 86% had the right sign. So rev-vdW-DF2 missed our pass mark (0.2 eV and 25%, with differences under 50% off and 85% right in sign). RPBE met it. Trends between faces are barely tested. No measured case had a halogen, a precursor or a large ligand, or was on Mo or a silicide. That check is of clean faces. Among spectators only two values were checked, water's binding among O on Ru and CO's barrier to burning among O on Rh (with 0.44 of a layer, against the measured 0.5), and the mean absolute error was 0.18 eV (20% of the mean size) in rev-vdW-DF2, 0.33 (37%) in r²SCAN+rVV10, 0.18 (21%) in optB88-vdW and 0.27 (30%) in RPBE. These are too few for a pass."], "members": [{"member": "none", "rev-vdW-DF2": 1.4, "r²SCAN+rVV10": 1.5, "optB88-vdW": 1.41, "RPBE": 1.37}, {"member": "Cl*, 6 in the cell, or 5.3 a nm²", "note": "On the lowest proposed path DFT couldn't converge this step's saddle, so the barrier is only an estimate, which may be too high or too low. Its own record lists doubts. ", "rev-vdW-DF2": 0.92, "r²SCAN+rVV10": 0.95, "optB88-vdW": 0.95, "RPBE": 0.95}, {"member": "Cl*, 9 in the cell, or 8.0 a nm²", "note": "Its own record lists doubts. ", "rev-vdW-DF2": 1.32, "r²SCAN+rVV10": 1.52, "optB88-vdW": 1.16, "RPBE": 0.66}], "agreement": {"margin": 0.05, "all methods but RPBE": {"on_each_member's_sign": {"agree": 3, "disagree": 0}, "on_each_pair's_order": {"agree": 2, "disagree": 0, "too_close_to_tell": 1}}, "all methods": {"on_each_member's_sign": {"agree": 3, "disagree": 0}, "on_each_pair's_order": {"agree": 1, "disagree": 1, "too_close_to_tell": 1}}, "r²SCAN+rVV10 against rev-vdW-DF2": {"on_each_member's_sign": {"agree": 3, "disagree": 0}, "on_each_pair's_order": {"agree": 2, "disagree": 0, "too_close_to_tell": 1}, "mean_difference": 0.11, "mean_absolute_difference_as_percent_of_the_mean_size": 9.1, "mean_absolute_difference_in_changes_between_members_as_percent_of_their_mean_size": 35.4}, "optB88-vdW against rev-vdW-DF2": {"on_each_member's_sign": {"agree": 3, "disagree": 0}, "on_each_pair's_order": {"agree": 3, "disagree": 0}, "mean_difference": -0.04, "mean_absolute_difference_as_percent_of_the_mean_size": 5.5, "mean_absolute_difference_in_changes_between_members_as_percent_of_their_mean_size": 39.6}, "RPBE against rev-vdW-DF2": {"on_each_member's_sign": {"agree": 3, "disagree": 0}, "on_each_pair's_order": {"agree": 2, "disagree": 1}, "mean_difference": -0.22, "mean_absolute_difference_as_percent_of_the_mean_size": 19.8, "mean_absolute_difference_in_changes_between_members_as_percent_of_their_mean_size": 143.8}}}]}